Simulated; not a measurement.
{"material": "amorphous SiO₂/largely crystalline HfO₂ with an oxide layer of 50% Sm and 50% V", "family": "dipole layers between amorphous silica and largely crystalline hafnia", "design": {"dopant": "Sm", "codopant": "V", "share": 50}, "added_cations_1e14_per_cm2": {"Sm": 3.63, "V": 3.63}, "method": "Learned potentials made this structure. NEP89 quenched the two films, and PET-MAD relaxed them, and then, with every mass set to 25 u, melted the middle of the stack at 5000 K, held it at 3200 K for 4.5 ps, cooled it to 1400 K in 9 ps and then to 100 K, and relaxed it. r²SCAN in our DFT code at 500 eV (PAW, Γ point, dipole correction) then relaxed it for up to 12 steps, towards 0.12 eV/Å. Atoms tagged 0 stayed where the potentials put them, and those tagged 2 moved as one body. The undoped stacks' and crystalline oxides' values were calculated beforehand in our DFT code, with the same PAW files. A threshold shift is the vacuum step of a blank, which is the same stack with a layer of HfO₂, less this stack's. The learned potential is poor for open 4f shells, so it melted Y in place of Sm, and only the DFT relaxation tells the two apart. There Sm is trivalent, with its 4f electrons held in the core, so their levels are left out of the gap.", "check_against_measurements": "This method missed its check: for six elements, differences between mean shifts were 0.32 V off, where 0.25 was allowed and predicting no change gives 0.44. That supports a large change's direction, and not its size. The other quantities are unchecked. No measured shift was compared for Sm. No measured shift was compared for V.", "limits": "There is no silicon channel, gate metal or fixed charge, and the layer was put at the interface by hand. The potentials have no explicit long-range electrostatics. PET-MAD's energies favour large dipoles more than r²SCAN's do, so it probably exaggerates differences between layers. The slab's free faces can set its gap. The melt's height is fixed by an assumed volume for each oxide, which the added thickness mostly repeats.", "note": "This is one small glass. Its step scatters from glass to glass by 0.6 to 1.2 V, depending on the layer, so only the mean of many is a prediction. A state's shares are as our DFT code divides it among the atoms, and another division would give other shares.", "caution": "Some of these results are doubtful; see the notes after them.", "zero_of_the_shifts": "The blank only adds HfO₂ to HfO₂, which should shift nothing, yet its vacuum step lies 0.26 ± 0.05 V from that of the stack with no layer, for an unknown cause. So the zero of these shifts is unsure by about that much, and those from the blank were mostly more negative than the measured ones. This layer's mean shift is negative from the blank and positive from the stack with no layer, so the calculation doesn't show which way it moves a threshold.", "threshold_shift_of_all_cells_V": {"mean": -0.241, "standard_error": 0.066, "cells": 127, "mean_from_the_stack_with_no_layer": 0.026}, "r2SCAN": {"vacuum_step_hafnia_less_silica_eV": -1.675, "slab_gap_eV": 2.066, "highest_filled_state_shares": {"O": 0.95, "Si": 0.03, "Hf": 0.0, "Sm": 0.02, "V": 0.0}, "lowest_empty_state_shares": {"O": 0.25, "Si": 0.01, "Hf": 0.01, "Sm": 0.0, "V": 0.72}, "threshold_shift_V": 0.53, "largest_force_left_eV_per_angstrom": 0.281, "dopants": {"Sm": {"effective_coordination_number": 5.62, "oxygen_bond_angstrom": 2.34, "share_of_its_oxygens_on_Si": 0.81, "share_of_its_oxygens_on_Hf": 0.14}, "V": {"effective_coordination_number": 4.0, "oxygen_bond_angstrom": 1.732, "share_of_its_oxygens_on_Si": 0.41, "share_of_its_oxygens_on_Hf": 0.41}}, "Si_O_Si_bridges": 38, "oxygens_on_one_Si": 21, "O_O_bonds": 0}, "structure_from_the_learned_potentials": {"cell_angstrom": [10.5, 10.5, 30.0], "elements": "O O O O O O O O O Si O O Si Si O Si Si Si O O O O O O O Si O O O O O Si O O O O O O O O O O Si Si Si O Si O O O Si O O O Si Si O O Si Si Si O Si O Si Si O O Si O Si Si O Hf O O Hf Hf Hf O O Hf Hf O O O O Hf O O O O Hf Hf Hf Hf Hf O O O O Hf Hf O O O Hf O Hf O O O Hf Hf O O Hf O O Hf O Hf O O O Hf Hf O O O O O O Hf O O O O O O O O O O O O O O O O O O Sm O O Sm O V O Sm O V O V Sm O O V", "tags": "011011101101010001010010001001110010000111001101111111010001000001001111211122121221111211221111112221122222122211212222221212211111221222121111111111111111111111111111", "positions_angstrom": [[2.528, 2.356, 7.92], [2.511, 7.252, 11.159], [8.872, 9.843, 11.155], [9.384, 2.866, 5.647], [3.642, 6.278, 13.939], [5.478, 5.817, 18.924], [2.505, 1.748, 16.443], [5.701, 1.542, 8.305], [4.656, 1.213, 10.459], [1.978, 8.205, 9.989], [9.777, 0.232, 5.917], [8.242, 3.95, 12.144], [1.121, 2.605, 8.694], [8.892, 0.302, 12.452], [4.651, 5.591, 5.377], [5.046, 5.304, 8.531], [5.757, 1.38, 6.692], [9.327, 8.994, 9.844], [10.267, 6.33, 7.732], [3.899, 9.97, 14.741], [6.161, 8.542, 8.035], [0.676, 4.146, 8.537], [3.989, 10.013, 12.235], [8.3, 8.687, 6.365], [2.06, 7.514, 8.518], [2.782, 2.344, 6.301], [1.877, 0.789, 13.267], [6.246, 7.569, 5.592], [6.214, 5.723, 7.5], [8.006, 7.993, 9.684], [0.343, 8.483, 10.212], [8.687, 5.444, 11.536], [2.756, 3.814, 5.613], [6.211, 10.37, 6.218], [3.617, 6.075, 17.574], [10.495, 1.789, 7.852], [9.468, 9.701, 8.371], [2.093, 6.323, 6.208], [4.251, 1.66, 6.079], [2.974, 9.547, 9.882], [1.28, 2.297, 10.247], [5.563, 8.999, 10.513], [6.706, 8.83, 6.538], [8.045, 3.649, 6.233], [4.287, 10.13, 10.674], [7.07, 2.336, 10.44], [3.29, 5.213, 6.196], [4.42, 3.618, 17.358], [7.476, 1.132, 12.72], [5.406, 6.592, 9.626], [3.802, 4.69, 13.359], [5.271, 3.912, 9.41], [0.08, 3.799, 17.023], [7.403, 6.391, 11.742], [1.117, 7.121, 7.247], [7.97, 2.429, 11.78], [1.428, 1.684, 5.652], [7.371, 4.934, 5.405], [9.78, 4.975, 8.499], [2.9, 10.116, 13.427], [6.162, 5.963, 5.894], [6.855, 2.518, 6.257], [9.676, 9.382, 6.8], [8.59, 4.231, 7.673], [10.389, 1.69, 6.221], [6.388, 7.995, 9.487], [3.717, 4.89, 7.726], [0.492, 8.458, 6.555], [4.95, 7.063, 17.586], [9.114, 5.225, 9.948], [5.624, 2.324, 9.696], [0.709, 4.297, 15.552], [3.519, 9.078, 24.623], [0.957, 1.767, 17.7], [10.331, 0.118, 20.972], [4.015, 7.907, 16.322], [1.77, 2.677, 24.193], [1.77, 7.926, 24.19], [0.025, 4.288, 19.081], [7.022, 6.637, 24.559], [4.868, 3.376, 19.921], [3.519, 5.262, 23.092], [5.27, 7.925, 24.191], [5.546, 8.064, 13.91], [1.814, 8.274, 18.885], [7.271, 2.742, 20.632], [6.964, 5.564, 20.982], [0.023, 0.012, 23.092], [9.386, 7.728, 18.608], [1.5, 5.73, 18.809], [0.018, 3.828, 24.616], [5.269, 9.392, 22.803], [3.428, 4.522, 18.958], [5.376, 1.524, 20.56], [5.351, 7.082, 20.53], [0.027, 9.359, 19.419], [6.784, 4.153, 19.342], [7.15, 7.922, 19.963], [0.021, 6.638, 24.559], [3.521, 1.388, 24.565], [1.77, 4.141, 22.801], [7.656, 8.645, 17.932], [3.365, 9.673, 19.369], [8.772, 9.396, 22.799], [1.772, 1.415, 22.611], [8.773, 6.667, 22.605], [8.77, 2.675, 24.186], [0.021, 9.079, 24.617], [8.691, 1.204, 20.424], [7.017, 3.826, 24.612], [5.267, 1.413, 22.605], [7.021, 1.386, 24.556], [8.791, 6.702, 20.415], [1.808, 6.913, 20.532], [5.27, 6.664, 22.607], [2.417, 8.518, 13.634], [5.268, 2.676, 24.186], [8.769, 4.144, 22.798], [8.776, 1.416, 22.603], [0.019, 5.261, 23.091], [1.772, 6.663, 22.607], [7.02, 0.01, 23.09], [0.018, 7.924, 20.842], [3.52, 3.829, 24.618], [4.81, 8.29, 18.723], [7.019, 5.261, 23.09], [3.52, 0.011, 23.096], [0.023, 5.352, 20.888], [4.725, 0.706, 18.687], [1.91, 3.191, 18.935], [3.454, 5.558, 20.783], [3.738, 0.295, 20.948], [1.773, 9.39, 22.799], [8.771, 7.928, 24.187], [6.916, 0.236, 20.92], [3.52, 6.636, 24.562], [0.02, 1.387, 24.562], [5.268, 4.143, 22.796], [1.583, 0.197, 18.774], [7.02, 9.077, 24.616], [8.777, 10.26, 18.931], [0.637, 5.923, 15.324], [8.621, 5.082, 19.041], [5.107, 1.608, 15.962], [0.328, 3.347, 14.362], [6.849, 2.497, 18.034], [0.85, 8.901, 15.888], [2.321, 4.453, 12.737], [9.533, 1.73, 11.825], [2.339, 4.243, 15.987], [4.2, 3.508, 14.415], [3.5, 8.134, 20.8], [1.407, 6.515, 12.948], [6.698, 10.287, 17.155], [4.957, 4.751, 12.274], [1.73, 7.031, 16.891], [9.927, 2.37, 19.235], [4.079, 8.207, 14.615], [6.471, 7.252, 17.054], [1.086, 2.6, 12.392], [10.19, 0.742, 16.457], [3.614, 3.018, 16.01], [8.751, 8.943, 16.192], [10.0, 9.826, 15.516], [5.377, 6.762, 12.027], [10.028, 5.919, 12.27], [9.584, 10.142, 13.749], [5.868, 1.221, 17.365]]}, "structure_after_r2SCAN": {"cell_angstrom": [10.5, 10.5, 30.0], "elements": "O O O O O O O O O Si O O Si Si O Si Si Si O O O O O O O Si O O O O O Si O O O O O O O O O O Si Si Si O Si O O O Si O O O Si Si O O Si Si Si O Si O Si Si O O Si O Si Si O Hf O O Hf Hf Hf O O Hf Hf O O O O Hf O O O O Hf Hf Hf Hf Hf O O O O Hf Hf O O O Hf O Hf O O O Hf Hf O O Hf O O Hf O Hf O O O Hf Hf O O O O O O Hf O O O O O O O O O O O O O O O O O O Sm O O Sm O V O Sm O V O V Sm O O V", "tags": "011011101101010001010010001001110010000111001101111111010001000001001111211122121221111211221111112221122222122211212222221212211111221222121111111111111111111111111111", "positions_angstrom": [[2.528, 2.356, 7.92], [2.407, 7.253, 11.17], [8.81, 10.037, 11.054], [9.384, 2.866, 5.647], [2.662, 6.279, 14.623], [4.895, 5.622, 18.95], [1.898, 1.623, 16.462], [5.701, 1.542, 8.305], [4.655, 1.225, 10.482], [1.94, 8.228, 9.976], [9.777, 0.232, 5.917], [7.852, 4.215, 12.037], [1.121, 2.605, 8.694], [8.651, 0.476, 12.358], [4.651, 5.591, 5.377], [5.046, 5.304, 8.531], [5.757, 1.38, 6.692], [9.306, 9.058, 9.837], [10.267, 6.33, 7.732], [3.748, 9.852, 14.781], [6.161, 8.542, 8.035], [0.676, 4.146, 8.537], [4.132, 9.856, 12.233], [8.3, 8.687, 6.365], [2.06, 7.514, 8.518], [2.782, 2.344, 6.301], [1.975, 0.737, 13.13], [6.246, 7.569, 5.592], [6.214, 5.723, 7.5], [8.058, 8.036, 9.636], [0.323, 8.551, 10.278], [8.232, 5.687, 11.296], [2.756, 3.814, 5.613], [6.211, 10.37, 6.218], [3.074, 5.907, 17.614], [10.495, 1.789, 7.852], [9.468, 9.701, 8.371], [2.093, 6.323, 6.208], [4.251, 1.66, 6.079], [2.968, 9.55, 9.932], [1.246, 2.263, 10.236], [5.586, 9.018, 10.442], [6.706, 8.83, 6.538], [8.045, 3.649, 6.233], [4.336, 10.125, 10.644], [7.075, 2.401, 10.322], [3.29, 5.213, 6.196], [3.849, 3.505, 17.329], [7.258, 1.331, 12.627], [5.064, 6.692, 9.433], [3.043, 4.939, 13.661], [5.232, 3.932, 9.457], [-0.597, 3.463, 17.018], [6.825, 6.517, 11.026], [1.117, 7.121, 7.247], [7.814, 2.639, 11.732], [1.428, 1.684, 5.652], [7.371, 4.934, 5.405], [9.78, 4.975, 8.499], [2.962, 10.06, 13.355], [6.162, 5.963, 5.894], [6.855, 2.518, 6.257], [9.676, 9.382, 6.8], [8.59, 4.231, 7.673], [10.389, 1.69, 6.221], [6.408, 7.875, 9.509], [3.717, 4.89, 7.726], [0.492, 8.458, 6.555], [4.362, 6.925, 17.659], [9.097, 5.257, 9.944], [5.597, 2.338, 9.669], [0.062, 4.009, 15.576], [2.865, 8.831, 24.6], [0.347, 1.535, 17.748], [9.662, -0.135, 20.947], [3.405, 7.957, 16.567], [1.116, 2.43, 24.169], [1.117, 7.679, 24.167], [-0.621, 4.04, 19.08], [6.368, 6.39, 24.536], [4.225, 3.148, 19.898], [2.865, 5.015, 23.069], [4.616, 7.678, 24.168], [4.992, 7.581, 14.162], [1.175, 8.028, 18.859], [6.632, 2.515, 20.627], [6.335, 5.323, 20.973], [-0.63, -0.235, 23.068], [8.761, 7.502, 18.555], [0.869, 5.461, 18.796], [-0.636, 3.581, 24.593], [4.615, 9.145, 22.78], [2.783, 4.304, 18.943], [4.728, 1.288, 20.528], [4.757, 6.872, 20.547], [-0.602, 9.115, 19.398], [6.141, 3.925, 19.344], [6.57, 7.706, 19.978], [-0.633, 6.391, 24.536], [2.868, 1.141, 24.542], [1.117, 3.894, 22.778], [7.087, 8.461, 17.861], [2.734, 9.418, 19.358], [8.118, 9.149, 22.776], [1.118, 1.168, 22.588], [8.12, 6.42, 22.581], [8.116, 2.428, 24.162], [-0.633, 8.832, 24.593], [8.041, 0.965, 20.399], [6.363, 3.579, 24.589], [4.613, 1.166, 22.582], [6.367, 1.139, 24.532], [8.156, 6.469, 20.383], [1.169, 6.671, 20.501], [4.616, 6.417, 22.584], [2.308, 8.539, 13.483], [4.614, 2.429, 24.163], [8.116, 3.898, 22.774], [8.122, 1.169, 22.58], [-0.634, 5.014, 23.067], [1.119, 6.416, 22.584], [6.366, -0.237, 23.067], [-0.629, 7.678, 20.813], [2.866, 3.582, 24.595], [4.291, 8.111, 18.837], [6.365, 5.014, 23.067], [2.866, -0.236, 23.073], [-0.625, 5.097, 20.868], [4.078, 0.475, 18.631], [1.288, 2.949, 18.954], [2.805, 5.314, 20.764], [3.103, 0.055, 20.92], [1.119, 9.143, 22.776], [8.118, 7.681, 24.164], [6.265, 0.0, 20.88], [2.866, 6.389, 24.539], [-0.633, 1.14, 24.539], [4.614, 3.896, 22.773], [0.965, -0.037, 18.794], [6.367, 8.83, 24.592], [8.151, 10.046, 18.871], [-0.211, 5.582, 15.269], [7.983, 4.843, 19.015], [4.476, 1.556, 15.918], [-0.057, 2.978, 14.399], [6.188, 2.202, 18.064], [0.234, 8.401, 15.309], [1.669, 4.805, 12.791], [9.359, 1.943, 11.858], [1.65, 4.181, 16.211], [3.256, 3.448, 14.367], [2.841, 7.892, 20.794], [0.694, 6.829, 13.038], [6.061, 10.081, 17.044], [4.296, 5.184, 12.738], [1.164, 6.651, 16.718], [9.318, 2.113, 19.237], [3.601, 8.072, 14.833], [5.858, 7.066, 17.062], [1.065, 2.586, 12.416], [9.859, 0.274, 16.429], [2.96, 2.902, 16.038], [8.18, 8.739, 16.086], [9.467, 9.53, 15.342], [4.7, 7.06, 11.846], [9.23, 6.5, 12.241], [9.161, 10.179, 13.67], [5.208, 0.999, 17.306]]}, "notes_on_the_results": {"known_limit": "Where our DFT code holds a lanthanide's 4f shell in the core, it uses pslibrary's PAW files with an added f projector. That projector was set by agreement with VASP, so a repeat in VASP isn't wholly independent. "}, "run_times": ["melt and quench of 2 cells with the learned potential PET-MAD, 64 runs (168 atoms): 2,203 to 5,305 s each on 4 vCPUs (AMD EPYC, Intel Xeon).", "r²SCAN relaxation in our DFT code, 128 runs (168 atoms): 153 to 782 s each on 16 vCPUs (AMD EPYC, Intel Xeon).", "HSE06 single point in our DFT code, 4 runs (168 atoms): 536 to 917 s each on 16 vCPUs (AMD EPYC)."]}